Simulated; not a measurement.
{"formula": "PtBe5", "space_group": "F-43m", "property": "elastic stiffness", "method": {"name": "r²SCAN, from the stresses under strains of about 1% with the atoms relaxed, at 0 K", "program": "dft", "known_error": "In our tests of r²SCAN on semiconductors and insulators without moments, the bulk modulus was typically 6% from the measured one (167 crystals), and the shear modulus 4%, mostly too high (57)."}, "notes": ["The constants are the independent ones, in Voigt's notation.", "The first three moduli are a polycrystal's, as Hill's means of Reuss's and Voigt's bounds, and they give the sound speeds and the Debye temperature. The hydrostatic bulk modulus is a single crystal's, in the limit of zero pressure. The minimum conductivity is Cahill's estimate of what vibrations alone would carry in the same solid fully disordered, at high temperature, and isn't the crystal's.", "An elastically stable crystal can still have unstable vibrations.", "The values leave out spin–orbit coupling.", "The remaining notes are on the crystal's structure and ground state.", "In an intermetallic compound, boride, carbide or silicide of a transition metal, the gap in r²SCAN can be too wide as well as too narrow."], "values": {"bulk_modulus_GPa": 174, "shear_modulus_GPa": 175, "young_modulus_GPa": 393, "poisson_ratio": 0.12, "elastically_stable": true, "elastic_constants_GPa": {"C11": 418, "C12": 51.8, "C44": 169}, "density_g_per_cm3": 7.53, "hydrostatic_bulk_modulus_GPa": 174, "bulk_modulus_bounds_GPa": [174, 174], "shear_modulus_bounds_GPa": [175, 175], "universal_anisotropy_index": 0.01, "bulk_over_shear_modulus": 0.99, "young_moduli_along_x_y_z_GPa": [406, 406, 406], "linear_compressibilities_along_x_y_z_per_TPa": [1.92, 1.92, 1.92], "longitudinal_sound_speed_km_per_s": 7.35, "transverse_sound_speed_km_per_s": 4.82, "mean_sound_speed_km_per_s": 5.28, "debye_temperature_K": 760, "minimum_lattice_thermal_conductivity_W_per_m_K": 2.2}, "structure": {"cell": {"a": 5.961}, "sites": [["Pt", "4a", 0, 0, 0], ["Be", "4c", 0.25, 0.25, 0.25], ["Be", "16e", 0.6245, 0.6245, 0.6245]], "relaxed_in": "r²SCAN", "starting_structure": "a calculated one from the Materials Project"}, "ground_state": {"method": "r²SCAN", "program": "dft", "energy_above_hull_meV_per_atom": 0, "magnetic_order": "none"}, "run_times": {"this_property": ["r²SCAN relaxation in a fixed cell for the elastic constants, 2 runs (6 atoms, 16×16×16 k-mesh, 3 steps): 23 to 25 s each on 16 vCPUs (AMD EPYC)."]}}